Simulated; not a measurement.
{"material": "amorphous AlN", "defect": "Si in place of Al", "method": "These results are calculated by density functional theory, in the hybrid HSE06 unless a key names another functional. The film is modelled by 6 periodic cells, with no surface, which were chosen from 12 for a low energy and a wide gap. First the learned potential PET-MAD-S 1.6 quenched them from the melt at about 100 K/ps, with springs to keep hot anions from pairing. r²SCAN then aged each by keeping whichever of over 100 local disturbances lowered it, and r²SCAN+rVV10 relaxed it to zero stress. Plain r²SCAN then relaxed its atoms once more. Each site is a random Al atom of a cell. The film only relaxes about the defect, and isn't melted or annealed with it, so an impurity that was there during growth may be bonded otherwise. Our plane-wave PAW DFT code relaxed each charge at fixed volume and spin, first in r²SCAN (500 eV) from distorted starts and from the neighbouring charges' structures, and then in HSE06 (450 eV) from the best of those, at the k-point (¼, ¼, ¼), with Γ too for the band edges. Spin–orbit coupling and zero-point motion are left out. Charged cells have Kumagai and Oba's correction, and vertical levels that of Gake et al., both in our own code, with the film's dielectric constants from perturbation theory in r²SCAN, at Γ in one to three of its cells.", "known_error": "In our tests, mostly on vacancies, H and main-group guests in oxides and nitrides, a site's thermodynamic level in HSE06 moved by 0.05 eV in VASP at the same structures (root mean square), by 0.2 in a cell four times as large, and by 0.2 with 60% more starts, which moved a mean of six sites by 0.1. Most hardly moved, and a few by 1 eV or more. Those starts moved HSE06's vertical levels by 0.4 eV, and formation energies in both HSE06 and r²SCAN by 0.2, apart from two sites in Si₃N₄. Where we compared them, HSE06's gaps of such cells lay from about 1.5 eV under measured ones (SiO₂ and AlN) to about 1 over (Nb₂O₅), so whether a level near an edge is in a real film's gap isn't settled.", "check_against_measurements": "We found no measured level of an identified defect in an amorphous nitride. In HSE06, eleven vertical levels in amorphous oxides were 0.9 eV from measured absorption, photoemission and detrapping energies (root mean square), which misses our bar of 0.6, though an absorption also has the attraction that these leave out. The error in a change was 1.2 eV, against 2.1 for predicting none. HSE06's thermodynamic levels in two silicate glasses failed against redox potentials in melts: under 80% of pairs were in order, and changes were worse than predicting none. A melt compensates each charge and these cells don't, and the errors follow the defect's charge, by about 1 eV for each unit.", "definitions": "A level is the Fermi level at which two relaxed charges are equal in energy, whatever barrier lies between them. A vertical level keeps the atoms of its first charge, and has no attraction between electron and hole. Each method's edges are its own highest filled and lowest empty levels of the same cell with nothing added. They can be tail states, and they and the film's own traps can lie on the miscoordinated atoms that a fast quench leaves. U is the level at which a charge gains an electron less that at which it loses one. It is given only at sites where every carrier is on or beside the defect, and the spin on the Si changes in both steps with no bond between anions made or broken, so its mean needn't be the difference of the mean levels. A carrier counts as spread if under about half of it lies in a sphere of 15 atoms' volume. So small a cell can't hold a shallow, hydrogen-like state. A state with no unpaired electron is spin-restricted. Each method has its own state of each charge, which is the lowest that it found, except that one with a spread carrier has to be 0.7 eV lower to count, and one with a carrier trapped elsewhere 0.5 eV. Charges that weren't tried can be lower, as the film itself can trap further carriers. A bond is any contact within 0.45 Å of the covalent radii's sum that no third atom bridges at over 80°. Formation energies have the Fermi level at the method's own valence edge, and exchange atoms with Si and fcc Al. They leave out what the glass itself gained, where undoing the defect shows a gain. If the Si held all the change, its formal valence would be the charge plus 3. An atom's spin or share is that in its Voronoi cell.", "charges_tried": ["+1", "0", "−1"], "site": "4 of 6", "place_angstrom": [10.5, 1.34, 9.67], "bonds_of_the_Al_that_was_there_in_r2scan": "N at 1.81, N at 1.86, N at 1.91, N at 2.19 Å", "the_host_cells_atoms_by_number_of_bonds_in_r2scan": {"Al": {"3": 1, "4": 46, "5": 7}, "N": {"3": 2, "4": 48, "5": 4}}, "structure_before_relaxing_made_from_the_r2scan_host": {"lattice_angstrom": [[10.64, 0.032, 0.076], [0.032, 10.43, -0.013], [0.077, -0.012, 10.576]], "positions_angstrom": {"Al1": [0.08, 3.07, 1.51], "Al2": [3.07, 3.38, 2.06], "Al3": [7.61, 7.32, 9.14], "Al4": [1.9, 0.42, 2.37], "Al5": [6.91, 9.7, 7.5], "Al6": [1.07, 4.01, 9.24], "Al7": [3.05, 5.89, 10.3], "Al8": [6.31, 9.8, 10.33], "Al9": [8.02, 2.43, 0.24], "Al10": [1.27, 5.25, 1.97], "Al11": [1.9, 6.52, 4.48], "Al12": [4.07, 3.33, 9.37], "Al13": [9.0, 4.56, 8.73], "Al14": [5.57, 10.04, 2.49], "Al15": [0.2, 6.33, 6.88], "Al16": [3.34, 9.03, 0.44], "Al17": [6.84, 1.03, 5.59], "Al18": [6.19, 1.98, 8.67], "Al19": [9.83, 1.32, 5.18], "Al20": [0.32, 9.42, 4.92], "Al21": [7.14, 7.57, 1.67], "Al22": [8.48, 9.58, 3.5], "Al23": [8.55, 4.41, 5.58], "Al24": [6.03, 8.56, 4.52], "Al25": [3.07, 5.5, 7.19], "Al26": [9.64, 6.77, 3.81], "Al27": [3.93, 2.73, 6.53], "Al28": [3.9, 0.07, 8.43], "Al29": [5.58, 2.26, 0.91], "Al30": [10.1, 0.77, 2.19], "Al31": [7.27, 4.97, 2.44], "Al32": [9.98, 9.31, 7.76], "Al33": [0.58, 8.18, 1.86], "Al34": [7.62, 2.28, 3.06], "Al35": [5.61, 3.94, 4.78], "Al36": [4.65, 7.67, 8.6], "Al37": [6.13, 4.9, 7.8], "Al38": [1.31, 8.48, 9.44], "Al39": [6.55, 5.11, 10.47], "Al40": [1.56, 1.09, 7.09], "Al41": [4.76, 6.52, 5.56], "Al42": [9.36, 9.02, 0.22], "Al43": [3.12, 8.49, 3.56], "Al44": [0.72, 3.85, 6.39], "Al45": [4.42, 5.67, 2.53], "Al46": [8.21, 7.48, 5.93], "Al47": [4.45, 10.44, 5.56], "Al48": [2.36, 1.4, 10.29], "Al49": [4.65, 2.03, 3.53], "Al50": [9.65, 6.08, 0.57], "Al51": [1.67, 2.32, 4.13], "Al52": [2.36, 8.47, 6.65], "Al53": [8.63, 2.49, 7.47], "N54": [3.01, 5.25, 1.38], "N55": [9.71, 9.47, 2.03], "N56": [10.6, 0.18, 6.51], "N57": [4.95, 9.48, 0.95], "N58": [7.79, 4.22, 7.28], "N59": [4.72, 4.62, 6.38], "N60": [1.64, 5.47, 5.97], "N61": [10.68, 4.83, 8.02], "N62": [0.83, 1.36, 0.94], "N63": [3.75, 7.24, 6.98], "N64": [3.74, 6.7, 3.94], "N65": [1.8, 8.37, 4.89], "N66": [5.96, 6.11, 1.59], "N67": [8.29, 8.37, 7.62], "N68": [3.0, 1.65, 3.05], "N69": [4.53, 3.91, 3.27], "N70": [0.29, 4.58, 0.42], "N71": [9.78, 2.97, 5.95], "N72": [6.18, 9.81, 5.86], "N73": [5.14, 1.95, 5.31], "N74": [9.07, 2.22, 1.83], "N75": [2.22, 9.07, 2.0], "N76": [7.67, 8.48, 10.61], "N77": [9.43, 6.05, 5.59], "N78": [1.22, 3.64, 2.88], "N79": [6.49, 6.97, 5.33], "N80": [6.93, 3.66, 1.12], "N81": [2.08, 2.57, 5.98], "N82": [2.85, 4.7, 8.9], "N83": [5.98, 6.44, 8.87], "N84": [4.34, 1.9, 8.16], "N85": [7.38, 3.95, 4.11], "N86": [0.79, 7.99, 7.64], "N87": [1.35, 2.11, 8.81], "N88": [9.18, 2.68, 9.31], "N89": [6.01, 1.41, 2.54], "N90": [8.37, 5.76, 9.91], "N91": [7.35, 1.2, 7.38], "N92": [10.2, 10.01, 9.45], "N93": [0.72, 6.65, 3.0], "N94": [8.64, 6.3, 2.25], "N95": [5.84, 3.79, 9.25], "N96": [2.64, 10.11, 9.72], "N97": [5.47, 9.42, 8.65], "N98": [0.48, 0.73, 3.77], "N99": [3.13, 7.59, 9.82], "N100": [10.71, 7.64, 0.24], "N101": [6.7, 1.21, 10.29], "N102": [3.04, 10.24, 6.79], "N103": [3.68, 2.52, 0.43], "N104": [9.35, 8.5, 4.69], "N105": [8.22, 0.94, 4.32], "N106": [6.93, 8.87, 2.96], "N107": [4.47, 9.58, 3.95], "Si108": [10.5, 1.34, 9.67]}}, "gap_in_hse06_ev": 3.6, "gap_in_r2scan_ev": 2.86, "levels": [{"charges": "+1/0", "above_valence_edge_in_hse06_ev": 3.41, "below_conduction_edge_in_hse06_ev": 0.2, "above_valence_edge_in_r2scan_ev": 2.63}, {"charges": "0/−1", "above_valence_edge_in_hse06_ev": 2.42, "below_conduction_edge_in_hse06_ev": 1.19, "above_valence_edge_in_r2scan_ev": 1.96}, {"charges": "+1/−1", "above_valence_edge_in_hse06_ev": 2.91, "below_conduction_edge_in_hse06_ev": 0.69, "above_valence_edge_in_r2scan_ev": 2.3}], "vertical_levels": [{"from_charge": "0", "to_charge": "+1", "above_valence_edge_in_hse06_ev": 1.15, "below_conduction_edge_in_hse06_ev": 2.46}, {"from_charge": "0", "to_charge": "−1", "above_valence_edge_in_hse06_ev": 4.02, "below_conduction_edge_in_hse06_ev": -0.42, "notes_on_hse06": ["Here it lies within the conduction band."]}, {"from_charge": "−1", "to_charge": "0", "above_valence_edge_in_hse06_ev": 0.75, "below_conduction_edge_in_hse06_ev": 2.85}], "u_by_charge_in_hse06_ev": {"0": -0.99}, "states_in_hse06": [{"charge": "+1", "unpaired_electrons": 0, "lowest_of_the_charges_tried_at_fermi_levels": "below 2.91 eV", "formation_energy_in_r2scan_ev": -0.65, "correction_included_in_hse06_ev": 0.13, "bonds_of_the_added_Si": "N at 1.71, N at 1.76, N at 1.76, N at 1.77 Å", "unpaired_electrons_tried_in_either_method": [0], "starts": {"HSE06": 1, "r²SCAN": 9}, "largest_force_ev_per_angstrom": 0.039, "relaxed_positions_of_atoms_that_moved_over_0.15_angstrom": {"Al2": [3.13, 3.52, 2.02], "Al4": [2.33, -0.03, 3.28], "Al6": [0.41, 3.56, 9.26], "Al8": [6.24, 9.94, 10.35], "Al9": [8.22, 2.43, 0.22], "Al13": [8.86, 4.7, 8.63], "Al28": [3.86, 0.22, 8.49], "Al29": [5.77, 2.38, 0.92], "Al30": [10.42, 0.68, 2.15], "Al38": [1.11, 8.08, 9.4], "Al43": [3.21, 8.24, 3.55], "Al48": [3.09, 1.09, 11.43], "N57": [4.7, 9.92, 0.93], "N62": [1.01, 1.38, 0.83], "N68": [3.05, 1.58, 2.87], "N74": [9.21, 2.07, 1.85], "N80": [7.13, 3.69, 1.13], "N87": [1.16, 1.93, 8.6], "N88": [9.19, 2.95, 9.29], "N92": [10.58, 9.84, 9.54], "N96": [2.69, 10.42, 9.9], "N98": [0.62, 0.67, 3.85], "N99": [2.99, 7.63, 9.78], "N100": [10.64, 7.5, 0.31], "N103": [3.92, 2.66, 0.55], "N107": [4.23, 9.7, 3.94], "Si108": [11.69, 0.73, 9.86]}}, {"charge": "0", "unpaired_electrons": 1, "carriers": "on or beside the defect", "formation_energy_in_r2scan_ev": 1.97, "bonds_of_the_added_Si": "N at 1.69, N at 1.75, N at 1.75 Å", "atoms_with_most_spin": [{"atom": "Si108", "spin": 0.38}, {"atom": "Al53", "spin": 0.15, "from_the_added_atom_angstrom": 2.5, "bonds": "N at 1.83, N at 1.94, N at 1.98, N at 2.02 Å"}, {"atom": "N88", "spin": 0.12, "from_the_added_atom_angstrom": 1.7, "bonds": "Si at 1.75, Al at 1.86, Al at 1.94, Al at 2.02 Å"}], "unpaired_electrons_tried_in_either_method": [1], "starts": {"HSE06": 1, "r²SCAN": 18}, "largest_force_ev_per_angstrom": 0.04, "relaxed_positions_of_atoms_that_moved_over_0.15_angstrom": {"Al38": [1.45, 8.33, 9.43], "Al48": [2.19, 1.31, 10.32], "N62": [0.96, 1.36, 1.14], "N87": [1.2, 2.08, 8.84], "N92": [9.97, 10.27, 9.41], "Si108": [10.21, 1.46, 9.02]}}, {"charge": "−1", "unpaired_electrons": 0, "carriers": "on or beside the defect", "lowest_of_the_charges_tried_at_fermi_levels": "above 2.91 eV", "formation_energy_in_r2scan_ev": 3.94, "correction_included_in_hse06_ev": 0.19, "bonds_of_the_added_Si": "N at 1.75, N at 1.78, N at 1.85, Al at 2.53 Å", "unpaired_electrons_tried_in_either_method": [0, 2], "starts": {"HSE06": 1, "r²SCAN": 29}, "largest_force_ev_per_angstrom": 0.023, "relaxed_positions_of_atoms_that_moved_over_0.15_angstrom": {"Al1": [0.32, 2.9, 1.17], "Al4": [2.07, 0.29, 2.64], "Al6": [1.06, 4.27, 9.43], "Al7": [3.2, 5.91, 10.35], "Al9": [8.15, 2.34, 0.17], "Al30": [10.27, 0.74, 2.25], "Al34": [7.74, 2.28, 2.95], "Al40": [1.38, 0.96, 6.93], "Al42": [9.39, 9.21, 0.2], "Al48": [2.35, 1.32, 10.57], "N56": [10.48, 0.02, 6.42], "N62": [1.15, 1.11, 1.35], "N68": [3.11, 1.59, 3.28], "N70": [0.25, 4.78, 0.5], "N74": [9.22, 2.14, 1.72], "N87": [1.1, 2.5, 9.88], "N88": [9.17, 2.68, 9.15], "N92": [10.07, 10.34, 9.42], "N98": [0.53, 0.67, 3.9], "N100": [10.7, 7.79, 0.18], "Si108": [10.63, 1.54, 9.04]}}]}